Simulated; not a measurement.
{"formula": "Pd4Cu2Au5", "space_group": "C2/m", "property": "relaxed structure and formation energy", "method": {"name": "r²SCAN", "program": "dft", "known_error": "On alloys and other crystals with few anions or none in our tests, it missed measured formation enthalpies by 0.05 eV per atom and volumes by 1.5% on average. Its competing phases and elements may have used any of our builds. Put on one zero, their energies agreed within 0.13 meV per atom in nine of ten, but about one magnetic run in fifty ended in another state."}, "notes": ["A learned potential took the relaxation's first steps, and DFT finished it. No distortion of lower symmetry was looked for, except any that an order of spins or orbitals brings, so the crystal may be unstable against one.", "The values with spin–orbit coupling rest on a further run, with no atom moved. All the others leave it out.", "The hull is built from a list of measured and predicted phases of these elements, in the same method. Most of those were relaxed by a learned potential and then loosely by DFT, which in a few left the potential's cell as it was.", "In our tests the cohesive energies of 22 transition metals missed by 0.4 eV per atom on average, and a compound carries its elements' errors in proportion.", "The states at the Fermi level are averaged over about 0.1 eV.", "A label such as Pd1 counts that element's sites, in the structure's order.", "The formation energy is relative to fcc Pd (ferromagnetic in r²SCAN, unlike the real metal; the moments lower that metal by about 10 meV per Pd atom), fcc Cu and fcc Au.", "Our list of phases has no other structure of this formula, so none was compared."], "values": {"formation_energy_eV_per_atom": -0.031, "energy_above_hull_meV_per_atom": 98, "cohesive_energy_eV_per_atom": 3.79, "band_gap_eV": 0.0, "states_at_fermi_level_per_eV_per_atom": 0.41, "unenhanced_sommerfeld_coefficient_mJ_per_K2_per_mol_of_atoms": 0.96, "density_g_per_cm3": 14.59, "volume_Å3_per_atom": 15.9, "magnetic_order": "none", "formation_energy_with_spin_orbit_eV_per_atom": -0.037, "band_gap_with_spin_orbit_eV": 0.0, "states_at_fermi_level_with_spin_orbit_per_eV_per_atom": 0.42, "dimensions_of_bonding": 3, "is_polar": false, "nearest_neighbours_Å": {"Pd–Pd": 2.62, "Pd–Cu": 2.67, "Pd–Au": 2.7}, "neighbours": {"Pd1": "1 Cu at 2.74 Å, 6 Au (3 at 2.78 and 3 at 2.79 Å) and 4 Pd at 2.78 Å", "Pd2": "3 Pd (1 at 2.62 and 2 at 2.78 Å), 4 Cu (2 at 2.67 and 2 at 2.75 Å) and 4 Au (1 at 2.70, 2 at 2.75 and 1 at 2.86 Å)", "Cu": "5 Pd (2 at 2.67, 1 at 2.74 and 2 at 2.75 Å), 5 Au (2 at 2.78, 1 at 2.79 and 2 at 2.81 Å) and 2 Cu at 2.78 Å [anticuboctahedron]", "Au1": "4 Pd at 2.75 Å, 6 Au (2 at 2.78 and 4 at 2.85 Å) and 2 Cu at 2.79 Å [cuboctahedron]", "Au2": "4 Pd (1 at 2.70, 2 at 2.78 and 1 at 2.79 Å), 5 Au (2 at 2.78, 1 at 2.90 and 2 at 2.99 Å) and 2 Cu at 2.81 Å", "Au3": "4 Pd (1 at 2.78, 2 at 2.79 and 1 at 2.86 Å), 2 Cu at 2.78 Å and 5 Au (2 at 2.78, 2 at 2.85 and 1 at 2.90 Å)"}, "lowest_mixture_of_other_formulas": [{"formula": "Pd3Cu2Au3", "space_group": "Immm", "share_of_atoms": 0.727, "formation_energy_eV_per_atom": -0.138, "structure_is_from": "OQMD"}, {"formula": "Pd4Au7", "space_group": "P-1", "share_of_atoms": 0.182, "formation_energy_eV_per_atom": -0.107, "structure_is_by_analogy": true}, {"formula": "Pd3Au8", "space_group": "C2/m", "share_of_atoms": 0.091, "formation_energy_eV_per_atom": -0.099, "structure_is_from": "Alexandria"}], "energy_above_that_mixture_meV_per_atom": 98}, "structure": {"cell": {"a": 19.094, "b": 2.784, "c": 6.626, "beta": 96.55}, "sites": [["Pd", "4i", 0.2258, 0, 0.8243], ["Pd", "4i", 0.4599, 0, 0.6478], ["Cu", "4i", 0.0852, 0, 0.685], ["Au", "2a", 0, 0, 0], ["Au", "4i", 0.3196, 0, 0.5306], ["Au", "4i", 0.3688, 0, 0.9618]], "relaxed_in": "r²SCAN", "before_relaxation": {"source": "a calculated one from the Alexandria database", "space_group": "C2/m", "cell": {"a": 19.348, "b": 2.806, "c": 6.729, "beta": 96.76}, "sites": [["Pd", "4i", 0.2254, 0, 0.8244], ["Pd", "4i", 0.4599, 0, 0.6477], ["Cu", "4i", 0.0853, 0, 0.6853], ["Au", "2a", 0, 0, 0], ["Au", "4i", 0.3192, 0, 0.5313], ["Au", "4i", 0.3684, 0, 0.9593]]}}, "notes_on_the_results": {"notes": ["No lower state came from starting with parallel or opposed spins."]}, "run_times": {"relaxation_and_ground_state": ["The learned potential PET-MAD, first guess at the structure, which DFT may not use (11 atoms): 17 s on 4 vCPUs (Intel Xeon).", "r²SCAN single point, 3 runs (11 atoms): from 22 s (225 k-points, light settings) to 37 s (60 k-points, spin-polarised) on 4 vCPUs (Intel Xeon), summing to 89 s.", "r²SCAN single point, 9 runs: from 14 s (11 atoms, 225 k-points, spin-polarised, light settings) to 61 s (22 atoms, 120 k-points, spin-polarised, light settings) on 16 vCPUs (Intel Xeon), summing to 4.2 min.", "r²SCAN relaxation (11 atoms, 270 k-points, 5 steps): 24 s on 16 vCPUs (Intel Xeon).", "r²SCAN single point with band energies (11 atoms, 270 k-points, bands at 366 k-points): 29 s on 16 vCPUs (Intel Xeon).", "r²SCAN single point with density of states (11 atoms, 144 k-points, 1,152-point k-mesh for the density of states): 17 s on 16 vCPUs (Intel Xeon).", "r²SCAN+SOC single point with density of states (11 atoms, 144 k-points, 1,152-point k-mesh for the density of states): 1.8 min on 16 vCPUs (Intel Xeon).", "Together these used 2.0 vCPU-hours."]}}